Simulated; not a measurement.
{"formula": "Ti2CoB2", "space_group": "Cmmm", "property": "relaxed structure and formation energy", "method": {"name": "r²SCAN", "program": "dft", "known_error": "On magnetic metals in our tests, it missed measured formation enthalpies by 0.08 eV per atom and volumes by 2% on average. Its competing phases and elements may have used any of our builds. Put on one zero, their energies agreed within 0.13 meV per atom in nine of ten, but about one magnetic run in fifty ended in another state."}, "notes": ["A learned potential took the relaxation's first steps, and DFT finished it. No distortion of lower symmetry was looked for, except any that an order of spins or orbitals brings, so the crystal may be unstable against one.", "The hull is built from a list of measured and predicted phases of these elements, in the same method. Most of those were relaxed by a learned potential and then loosely by DFT, which in a few left the potential's cell as it was.", "In our tests the cohesive energies of 22 transition metals missed by 0.4 eV per atom on average, and a compound carries its elements' errors in proportion.", "The states at the Fermi level are averaged over about 0.1 eV.", "The formation energy is relative to ω-Ti (lower in r²SCAN than its usual form), ferromagnetic fcc Co (lower in r²SCAN than its usual form) and α-rhombohedral B.", "r²SCAN puts the magnetic metals Cr, Fe and Co too low in energy beside many of their compounds, so one that has been made can seem unstable, most of all where that element is among its competing phases. In our tests, the formation energies of CoSb, Co₂P, Zr₂Co, HfCo₂, FeGe, FeSi and Cr₃Si lay about 0.1 to 0.2 eV per atom above measured ones, but those of Pt's alloys with Cr or Fe (CrPt₃, FePt, FePt₃ and Fe₃Pt) lay about as far below.", "r²SCAN can give a metal moments that are too large, or that the real one lacks, and can choose the wrong order."], "structure": {"cell": {"a": 3.009, "b": 10.887, "c": 3.195}, "sites": [["Ti", "4i", 0, 0.1355, 0], ["Co", "2c", 0.5, 0, 0.5], ["B", "4j", 0, 0.2926, 0.5]], "relaxed_in": "r²SCAN", "before_relaxation": {"source": "a calculated one from the Open Quantum Materials Database", "space_group": "Cmmm", "cell": {"a": 3.008, "b": 10.799, "c": 3.223}, "sites": [["Ti", "4i", 0, 0.1355, 0], ["Co", "2c", 0.5, 0, 0.5], ["B", "4j", 0, 0.2936, 0.5]]}}, "values": {"formation_energy_eV_per_atom": -0.807, "energy_above_hull_meV_per_atom": 25, "cohesive_energy_eV_per_atom": 6.1, "band_gap_eV": 0.0, "states_at_fermi_level_per_eV_per_atom": 0.42, "unenhanced_sommerfeld_coefficient_mJ_per_K2_per_mol_of_atoms": 0.98, "density_g_per_cm3": 5.59, "volume_Å3_per_atom": 10.47, "magnetic_order": "ferromagnetic", "kind_of_order_is_decided_in_this_method": true, "net_moment_μB_per_formula_unit": 1.09, "dimensions_of_bonding": 3, "is_polar": false, "nearest_neighbours_Å": {"B–B": 1.77, "Co–B": 2.26, "Ti–B": 2.33}, "neighbours": {"Ti": "6 B (4 at 2.33 and 2 at 2.34 Å), 4 Co at 2.64 Å and 7 Ti at 2.91 to 3.19 Å", "Co": "2 B at 2.26 Å (180° apart) and 8 Ti at 2.64 Å", "B": "2 B at 1.77 Å (117° apart), 1 Co at 2.26 Å and 6 Ti (4 at 2.33 and 2 at 2.34 Å)"}, "shortest_distances_of_other_pairs_Å": {"Co–Co": 3.01}, "lowest_mixture_of_other_formulas": [{"formula": "TiB2", "space_group": "P6/mmm", "share_of_atoms": 0.6, "formation_energy_eV_per_atom": -1.115, "structure_is_from": "the Materials Project"}, {"formula": "TiCo", "space_group": "Pm-3m", "share_of_atoms": 0.4, "formation_energy_eV_per_atom": -0.408, "structure_is_from": "the Materials Project"}], "energy_above_that_mixture_meV_per_atom": 25}, "notes_on_the_results": {"notes": ["Another structure of this formula, one from Alexandria in space group P4/mbm, lies 19 meV per atom above the crystal."]}, "run_times": {"relaxation_and_ground_state": ["The learned potential PET-OMat, first guess at the structure, which DFT may not use (5 atoms): 8 s on 4 vCPUs (AMD EPYC).", "r²SCAN single point, 10 runs: from 7 s (5 atoms, 900 k-points, light settings) to 22 s (5 atoms, 1,728 k-points, spin-polarised) on 4 vCPUs (AMD EPYC), summing to 2.4 min.", "r²SCAN single point, 6 runs (spin-polarised): from 10 s (10 atoms, 486 k-points, light settings) to 26 s (20 atoms, 432 k-points) on 16 vCPUs (AMD EPYC), summing to 95 s.", "r²SCAN relaxation, 5 runs (spin-polarised): from 10 s (5 atoms, 720 k-points, 7 steps) to 44 s (20 atoms, 432 k-points, 5 steps) on 16 vCPUs (AMD EPYC), summing to 1.7 min.", "r²SCAN single point with band energies (5 atoms, 1,728 k-points, bands at 670 k-points, spin-polarised): 11 s on 16 vCPUs (AMD EPYC).", "Together these used 66 vCPU-minutes."]}}